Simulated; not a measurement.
{"formula": "KZn(HPO4)(H2PO4)·H2O", "space_group": "P-1", "property": "refractive index and optical absorption", "method": {"name": "r²SCAN by independent particles, moved to HSE06's gap, without excitons, local fields, phonons or spin–orbit coupling", "program": "dft", "known_error": "In our tests on 54 crystals with direct gaps over 1.2 eV, it missed the refractive index measured below the gap by 3% on average, while Abbe numbers were about a quarter too high, and absorption near the edge was often only half the measured."}, "notes": ["The onsets share the error of HSE06's gap. In our tests on 19 crystals other than halides to which it gave over 6 eV, HSE06 missed the measured gap, mostly an edge of absorption, by 0.65 eV on average, and was usually too narrow.", "The remaining notes are on the crystal's structure and ground state.", "The gap in r²SCAN is typically 20 to 30% too narrow, by our tests."], "caution": "The crystal's structure or ground state is in some doubt; see the notes after the results.", "structure": {"cell": {"a": 7.576, "b": 7.809, "c": 7.928, "alpha": 64.64, "beta": 84.81, "gamma": 72.64}, "sites": [["K", "2i", 0.1374, 0.2776, 0.2202], ["Zn", "2i", 0.2595, 0.7321, 0.03], ["H", "2i", 0.1429, 0.7861, 0.4314], ["H", "2i", 0.2034, 0.4209, 0.5703], ["H", "2i", 0.4436, 0.8323, 0.2748], ["H", "2i", 0.4729, 0.7977, 0.542], ["H", "2i", 0.4576, 0.0203, 0.7318], ["P", "2i", 0.0804, 0.1792, 0.7405], ["P", "2i", 0.3799, 0.5488, 0.7452], ["O", "2i", 0.0298, 0.6993, 0.1578], ["O", "2i", 0.0479, 0.9007, 0.3351], ["O", "2i", 0.1615, 0.3122, 0.5608], ["O", "2i", 0.2359, 0.0036, 0.86], ["O", "2i", 0.2594, 0.5655, 0.9068], ["O", "2i", 0.2623, 0.585, 0.5807], ["O", "2i", 0.436, 0.932, 0.3218], ["O", "2i", 0.4747, 0.6546, 0.1865], ["O", "2i", 0.4843, 0.7133, 0.6812]], "relaxed_in": "r²SCAN", "starting_structure": "a measured one from the Crystallography Open Database"}, "values": {"refractive_index_at_long_wavelengths": 1.53, "electronic_permittivity": 2.33, "refractive_index_at_589_nm": 1.53, "refractive_index_at_589_nm_by_polarisation": {"at 38° from a": 1.52, "at 24° from b": 1.54, "at 58° from c": 1.54}, "birefringence_at_long_wavelengths": 0.019, "birefringence_at_589_nm": 0.02, "abbe_number": 82, "onset_of_direct_absorption_at_1_per_μm_eV": 7.19, "onset_above_band_gap_eV": 0.67, "onset_of_direct_absorption_at_10_per_μm_eV": 8.13, "direct_absorption_at_589_nm_per_μm": 0, "efficiency_of_an_ideal_solar_cell_0.5_μm_thick_by_direct_absorption_percent": 0.0}, "ground_state": {"method": "r²SCAN", "program": "dft", "energy_above_hull_meV_per_atom": 0, "magnetic_order": "none"}, "notes_on_the_results": {"notes": ["Every transition is moved up by 1.27 eV, which makes the least direct gap 6.52 eV, as in HSE06. That is also its band gap.", "The transition across r²SCAN's least direct gap, at Γ, is forbidden or nearly so: its Kane energy 2|p|²/m is under 0.01 eV. The first transition at that point whose mean Kane energy is 1 eV or more lies 0.93 eV higher.", "Direct absorption that is under 1 per μm, but can still matter in a thick piece, begins at the least direct gap of 6.52 eV.", "Some polarisation reaches 1 per μm at 6.99 eV, and at 7.46 eV all of them do, a spread of 0.47 eV. The first polarisation lies at 51° from c and the last at 27° from b, 84° apart.", "The remaining notes are on the crystal's structure and ground state.", "Learned potentials relaxed some other structures of this formula and put them higher, and DFT didn't calculate them, so one may still be lower."]}, "run_times": {"this_property": ["HSE06 single point with band energies (36 atoms, 18 k-points, bands at 6 k-points): 33 s on 16 vCPUs (AMD EPYC).", "r²SCAN single point with independent-particle optics, 2 runs (36 atoms, 48 k-points): 20 s (1 k-point for the optics, 62 empty bands) and 5.0 min (94 empty bands) on 16 vCPUs (AMD EPYC).", "Together these used 95 vCPU-minutes."]}}